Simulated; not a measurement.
{"formula": "Sr2Pd3AgGa4", "space_group": "P-4m2", "property": "orbital make-up of the electronic states", "method": {"name": "r²SCAN, with Löwdin's projections of the states", "program": "our DFT code", "known_error": "In our tests on 61 crystals, our DFT code and VASP agreed within 0.05 eV on a centre and 1 point on a share nine times in ten, but another choice of orbitals often changes a share by 10 to 60% of itself, and typically moves a centre by 0.1 eV, or by 0.3 for an early metal's d and 0.7 for a metal's p."}, "notes": ["Our DFT code projects the states on free atoms' orbitals, made orthogonal by Löwdin's method, and our own script averages over energy, so counts and shares are approximate.", "A shell's centre is the mean energy of the middle 80% of its filled states, over all its element's atoms, and its marks are the means around their 10% and 90% points. Its count includes its share of the bonds, so a formally empty shell has one too.", "Energies are from the Fermi level, and states are counted down to −12 eV, or −17 for Ga 4s and Ga 4p. A shell may have gaps between its marks, so its centre is a mean and needn't be a level. Weight in a distant band can pull a mark far out, and the centre too.", "Densities of states are of both spins, and are converged to about 5%, except beside narrow peaks and in dips. Those at the Fermi level are averaged over about 0.1 eV, so beside a steep edge they take in its tail.", "The rest of the states lies in shells that aren't named, such as most elements' outer s, or in no orbital, as between the atoms. Most metals' empty p shells aren't projected on, so their neighbours' counts and shares take in part of that weight.", "The empty d shell of Sr is projected on for the shares, and not for the counts.", "The d shell of Sr is wide enough to take in part of the neighbours' states, so its weight at the Fermi level can be too high."], "values": {"filled_shells": {"Pd 4d": {"electrons_per_atom": 9.4, "centre_eV": -3.31, "lower_mark_eV": -4.5, "upper_mark_eV": -2.2}, "Ag 4d": {"electrons_per_atom": 9.7, "centre_eV": -5.44, "lower_mark_eV": -6.3, "upper_mark_eV": -4.4}, "Ga 4s": {"electrons_per_atom": 1.4, "centre_eV": -6.37, "lower_mark_eV": -8.2, "upper_mark_eV": -1.5}, "Ga 4p": {"electrons_per_atom": 2.3, "centre_eV": -2.57, "lower_mark_eV": -5.8, "upper_mark_eV": -0.3}}, "states_at_the_fermi_level_per_eV_per_atom": 0.49, "mean_states_per_eV_per_atom_in_ranges_from_the_fermi_level": {"−1.5 to 0 eV": 0.42, "−0.3 to 0 eV": 0.5, "0 to 0.3 eV": 0.46, "0 to 1.5 eV": 0.43}, "shares_at_the_fermi_level_percent": {"Ga 4p": 51, "Sr 4d": 21, "Pd 4d": 14, "Ga 4s": 5, "Ag 4d": 2, "the rest": 7}, "states_at_the_fermi_level_per_eV_per_atom_of_its_element": {"Sr 4d": 0.5, "Pd 4d": 0.23, "Ag 4d": 0.074, "Ga 4s": 0.066, "Ga 4p": 0.62}}, "structure": {"cell": {"a": 4.494, "c": 10.088}, "sites": [["Sr", "2g", 0, 0.5, 0.2499], ["Pd", "1a", 0, 0, 0], ["Pd", "2g", 0, 0.5, 0.6232], ["Ag", "1b", 0.5, 0.5, 0], ["Ga", "1c", 0.5, 0.5, 0.5], ["Ga", "1d", 0, 0, 0.5], ["Ga", "2g", 0, 0.5, 0.8734]], "relaxed_in": "r²SCAN", "starting_structure": "a calculated one from the Alexandria database"}, "ground_state": {"method": "r²SCAN", "program": "our DFT code", "energy_above_hull_meV_per_atom": 37, "magnetic_order": "none"}, "notes_on_the_results": {"notes": ["Within 1.5 eV of the Fermi level the density of states, per eV and atom and averaged over about 0.1 eV, is highest (0.53) at +0.45 eV. Within 1.5 eV of the Fermi level it is lowest (0.30) at −1.20 eV."]}, "run_times": {"this_property": ["Our DFT code, r²SCAN single point with density of states, 2 runs (10 atoms, 256 k-points, 1,575-point k-mesh for the density of states): 34 to 43 s each on 16 vCPUs (AMD EPYC).", "Of these, the runs added for the analysis of the shells (methods run: r²SCAN) used 9.1 vCPU-minutes.", "Of these, the runs added for the analysis of the Fermi level (methods run: r²SCAN) used 11 vCPU-minutes.", "A calculation may also rest on runs that weren't added for it."]}}